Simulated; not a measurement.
{"formula": "Mg2ScCr3Se8", "space_group": "R-3m", "property": "electronic permittivity and Born charges", "method": {"name": "HSE06 perturbation theory, with the ions held, on the structure from r²SCAN, in its magnetic order", "program": "dft", "known_error": "In our tests of HSE06 on 15 magnetic insulators, beside four in which it gave no value or didn't finish, the electronic permittivity was typically 6% from the measured one, and no crystal's mean error was much over 10%, except in two compounds of Eu, whose values were 20 and 51% too high."}, "notes": ["The indices and the reflectance, at normal incidence, hold well below the gap and above the vibrations, and the polarisability is by Clausius and Mossotti's relation. A single permittivity is a mean over directions, and the single index and the reflectance follow from the mean electronic permittivity. The principal indices are listed lowest first, and the birefringence is their spread.", "Tensors have x along a and y in the plane of a and b, and a Born tensor is that of the atom at its site's listed position, with a row for each direction of the field. An element's sites are numbered in the structure's order.", "The structure's stability wasn't tested in HSE06.", "The remaining notes are on the crystal's structure and ground state.", "r²SCAN can choose the wrong magnetic order, or give one to a crystal that really has none."], "caution": "Some of these results are doubtful; see the notes after them.", "structure": {"cell": {"a": 7.665, "c": 18.763}, "sites": [["Mg", "6c", 0, 0, 0.3758], ["Sc", "3a", 0, 0, 0], ["Cr", "9d", 0.5, 0, 0.5], ["Se", "6c", 0, 0, 0.2376], ["Se", "18h", 0.155, 0.845, 0.0915]], "relaxed_in": "r²SCAN", "starting_structure": "a calculated one, made by putting other elements into a structure from the Materials Project or the Crystallography Open Database and relaxing it with the learned potential PET-OMat"}, "values": {"electronic_permittivity": 7.37, "refractive_index": 2.71, "principal_refractive_indices": [2.648, 2.747, 2.747], "birefringence": 0.099, "reflectance_below_the_gap": 0.213, "electronic_polarisability_Å3_per_formula_unit": 51.6, "electronic_permittivity_tensor": [[7.54, 0, 0], [0, 7.54, 0], [0, 0, 7.01]], "born_charges_e": [{"site": "Mg", "mean": 2.27, "tensor": [[2.14, 0, 0], [0, 2.14, 0], [0, 0, 2.53]]}, {"site": "Sc", "mean": 3.48, "tensor": [[2.31, 0, 0], [0, 2.31, 0], [0, 0, 5.83]]}, {"site": "Cr", "mean": 2.09, "tensor": [[1.59, 0, 0], [0, 3.41, -0.62], [0, -0.57, 1.28]]}, {"site": "Se1", "mean": -1.64, "tensor": [[-1.66, 0, 0], [0, -1.66, 0], [0, 0, -1.59]]}, {"site": "Se2", "mean": -1.84, "tensor": [[-1.72, -0.12, 0.05], [-0.12, -1.87, -0.03], [0.15, -0.09, -1.93]]}]}, "ground_state": {"method": "r²SCAN", "program": "dft", "energy_above_hull_meV_per_atom": 21, "magnetic_order": "antiferromagnetic"}, "notes_on_the_results": {"notes": ["Those differ slightly, which adds to the error of any difference between the runs, and can by itself fail a check.", "The field's first k-mesh was too coarse, so HSE06's response is from a finer one.", "Where the gap without exact exchange is narrow or closed, as it is here, HSE06's electronic permittivity can be far off.", "The remaining notes are on the crystal's structure and ground state.", "Without a U, the gap in r²SCAN of a compound with moments on an open d shell can be several times too narrow."]}, "run_times": {"this_property": ["HSE06 single point (28 atoms, 16 k-points, spin-polarised): 2.6 min on 16 vCPUs (AMD EPYC).", "HSE06 DFPT permittivity and Born charges with their ground state (28 atoms, 16 k-points, spin-polarised): 56 min on 32 vCPUs (AMD EPYC).", "PBEsol+U single point (28 atoms, 25 k-points, spin-polarised): 18 s on 4 vCPUs (Intel Xeon 6975P-C).", "PBEsol+U single point (28 atoms, 64 k-points, spin-polarised): 18 s on 16 vCPUs (AMD EPYC).", "PBEsol+U single point with band energies, 2 runs (28 atoms, 64 k-points, spin-polarised): 35 s (bands at 39 k-points) and 54 s (bands at 43 k-points) on 16 vCPUs (AMD EPYC).", "HSE06 DFPT permittivity and Born charges with their ground state (28 atoms, 32 k-points, further k-points of its own for the field's response, spin-polarised): 80 min on 32 vCPUs (AMD EPYC).", "Together these used 74 vCPU-hours."]}}